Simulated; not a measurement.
{"formula": "C13H10CdCl2N6", "space_group": "P-1", "property": "refractive index and optical absorption", "method": {"name": "r²SCAN+rVV10 by independent particles, moved to HSE06's gap, without excitons, local fields, phonons or spin–orbit coupling", "program": "dft", "known_error": "In our tests on three crystals of molecules or rare-gas atoms the refractive index was 6 to 9% too high, partly because their relaxed cells are denser than the measured ones."}, "notes": ["Local fields, which are strong in a molecule or a molecular ion, would lower the index most along its bonds, and can halve the birefringence.", "The onsets rest on HSE06's gap, which is too narrow in such crystals, and leave out excitons, which lower a real edge and so take back much of that error, or reverse it. In our two tests, that gap lay 0.3 and 0.4 eV above the measured edge of absorption.", "Coordinates of k are in the reciprocal axes of the conventional cell.", "The remaining notes are on the crystal's structure and ground state.", "In a crystal of molecules, the gap in r²SCAN+rVV10 was typically 35 to 45% narrower than by G₀W₀ in our tests."], "values": {"refractive_index_at_long_wavelengths": 1.83, "electronic_permittivity": 3.37, "refractive_index_at_589_nm": 1.89, "refractive_index_at_589_nm_by_polarisation": {"at 49° from c": 1.59, "at 32° from b": 2.01, "at 47° from c": 2.05}, "birefringence_at_long_wavelengths": 0.409, "birefringence_at_589_nm": 0.463, "abbe_number": 18, "onset_of_direct_absorption_at_1_per_μm_eV": 3.86, "onset_above_band_gap_eV": 0.1, "onset_of_direct_absorption_at_10_per_μm_eV": 4.18, "direct_absorption_at_589_nm_per_μm": 0, "efficiency_of_an_ideal_solar_cell_0.5_μm_thick_by_direct_absorption_percent": 0.2}, "structure": {"cell": {"a": 8.69, "b": 9.081, "c": 10.26, "alpha": 83.24, "beta": 63.96, "gamma": 81.99}, "sites": [["Cd", "2i", 0.2131, 0.3897, 0.2879], ["C", "2i", 0.0669, 0.4551, 0.8167], ["C", "2i", 0.0908, 0.8344, 0.6573], ["C", "2i", 0.0936, 0.2197, 0.9064], ["C", "2i", 0.1021, 0.7136, 0.1847], ["C", "2i", 0.1214, 0.6075, 0.7735], ["C", "2i", 0.2149, 0.8894, 0.6843], ["C", "2i", 0.2273, 0.7454, 0.2371], ["C", "2i", 0.2476, 0.6527, 0.8043], ["C", "2i", 0.2647, 0.8893, 0.2358], ["C", "2i", 0.2934, 0.797, 0.7599], ["C", "2i", 0.3785, 0.9116, 0.2914], ["C", "2i", 0.4084, 0.6489, 0.3425], ["C", "2i", 0.453, 0.7893, 0.3449], ["N", "2i", 0.0315, 0.8214, 0.1236], ["N", "2i", 0.0432, 0.6976, 0.7021], ["N", "2i", 0.0637, 0.573, 0.2087], ["N", "2i", 0.1509, 0.3567, 0.8726], ["N", "2i", 0.1695, 0.1198, 0.9702], ["N", "2i", 0.2977, 0.6272, 0.2911], ["H", "2i", 0.0272, 0.9022, 0.5972], ["H", "2i", 0.1263, 0.0178, 1.0093], ["H", "2i", 0.205, 0.982, 0.1927], ["H", "2i", 0.2474, 1.0021, 0.6453], ["H", "2i", 0.2588, 0.1553, 0.9957], ["H", "2i", 0.3061, 0.5764, 0.8631], ["H", "2i", 0.3891, 0.8344, 0.7858], ["H", "2i", 0.4057, 1.0238, 0.2935], ["H", "2i", 0.4619, 0.5499, 0.3846], ["H", "2i", 0.4574, 0.2, 0.6102], ["Cl", "2i", 0.2354, 0.2591, 0.5018], ["Cl", "2i", 0.4255, 0.2597, 0.0727]], "relaxed_in": "r²SCAN+rVV10", "starting_structure": "a measured one from the Crystallography Open Database"}, "ground_state": {"method": "r²SCAN+rVV10", "program": "dft", "energy_above_hull_meV_per_atom": 182, "magnetic_order": "none"}, "notes_on_the_results": {"notes": ["Every transition is moved up by 0.89 eV, which makes the least direct gap 3.80 eV, as in HSE06. The band gap in HSE06 is 3.76 eV, and without phonons nothing is absorbed between the two.", "The transition across r²SCAN+rVV10's least direct gap, at a point near k = (0.41, 0.53, −0.07), is weak: its Kane energy 2|p|²/m is 0.04 eV, as a mean over polarisations. The first transition at that point whose mean Kane energy is 1 eV or more lies 0.81 eV higher.", "Some polarisation reaches 1 per μm at 3.83 eV, and at 4.07 eV all of them do, a spread of 0.24 eV. The first polarisation lies at 34° from a and the last at 58° from c, 86° apart.", "Up to 11 eV, the mean ε₂, smoothed by 0.1 eV, has peaks of 3.8 at 4.7 eV, 3.2 at 6.9 eV and 1.6 at 8.4 eV."]}, "run_times": {"this_property": ["HSE06 single point with band energies (64 atoms, 12 k-points, bands at 8 k-points): 99 s on 32 vCPUs (Intel Xeon).", "r²SCAN+rVV10 single point with independent-particle optics (64 atoms, 24 k-points, 292 bands, k·p interpolation between the k-points): 3.9 min on 16 vCPUs (Intel Xeon).", "r²SCAN+rVV10 single point with independent-particle optics (64 atoms, 24 k-points, 1 k-point for the optics, 93 empty bands): 66 s on 16 vCPUs (Intel Xeon).", "Together these used 2.2 vCPU-hours."]}}